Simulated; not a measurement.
{"material": "amorphous Ti₀.₅Y₀.₅O₁.₀₇N₀.₄₆ on Ge", "family": "amorphous insulators on silicon, germanium and other cubic channels", "design": {"channel": "Ge", "host": "Y", "guest": "Ti", "share": 0.5, "nitrogen": 0.3}, "what": "one periodic stack of amorphous Ti₀.₅Y₀.₅O₁.₀₇N₀.₄₆ and Ge(001), with two interfaces", "formula": "Ti26Y26Ge88N28O65", "method": "A stack is periodic, with two abrupt interfaces on Ge(001), and has no native oxide, interlayer, hydrogen or fixed charge. The insulator has just enough extra anions to take the electrons of the faces' cut bonds. The insulator was melted and quenched between the faces by the learned potential PET-MAD, with every mass set to 25 u, under restraints that keep the channel whole, its back bonds free of anions, the anions apart and the film unpolarised. Then r²SCAN relaxed it for up to about eight steps at one k-point, with the channel's inner planes held, and lined up the two sides by the potentials at their atoms. The insulator's edges are medians over 6 cells of the glass alone, which PET-MAD quenched and r²SCAN relaxed. They are from PBE0 with 1/ε∞ of exact exchange, in one snapshot of PET-MAD's zero-point and 300 K vibrations. The channel's edges are HSE06's at r²SCAN's lattice, with the valence edge raised as spin–orbit coupling raises r²SCAN's. The code is our DFT code, but for the channel's lattice and spin–orbit shift and the glass's ε∞, which are VASP's.", "check_against_measurements": {"summary": "This method failed its check, against internal photoemission from one group on 12 channels and photoemission from seven groups on silicon. Between channels, a change in the insulator's conduction edge over the channel's valence edge was 0.68 eV off (root mean square), where 0.5 was allowed and predicting no change gives 0.70. A change of insulator was 0.69 eV off for electrons, against 0.64, and 0.87 for holes, against 0.92. Without silica, both were about twice as far off as predicting no change. Against internal photoemission, the conduction edges of insulators other than silica lay 0.5 eV too low on silicon, on average, and 0.5 eV too high on germanium. Barriers for holes were 0.7 eV too high on average, and Al₂O₃'s and HfO₂'s on silicon 0.9 to 2.3 eV too high. Nine of the alloy channels weren't compared, SiGe among them. The channel's gap, which the barrier for electrons subtracts, is unchecked, as are the density, the permittivity and the bonds.", "properties": {}}, "caveats": ["The potential feels no long-range field, and it sets where the ions near the interface end up, and so the interface's dipole. Melting eight pairs again in r²SCAN moved their mean barriers by up to 0.7 eV, and the standard errors leave that out.", "A stack has a gap if r²SCAN gives it over 0.3 eV at its one k-point. The others are averaged in, and the mean is unsound if they are the majority.", "By our own rule, a cell is partly crystallised if its cations' strongest Bragg peak is over half a perfect crystal's. Glassy ones have 0.15 to 0.4 of it, and some lie between.", "The hybrid's gaps of these glasses can miss those of real films by about 2 eV either way. Silica's is 9.9 eV against a measured 8.9 (Afanas'ev and Stesmans, 2000)."], "this_stack": {"electron_barrier_ev": 0.809, "hole_barrier_ev": 2.586, "r2scan_gap_at_one_k_point_ev": 0.32}, "mean_of_all_stacks": {"electron_barrier_ev": 1.512, "hole_barrier_ev": 1.881, "percent_with_a_gap": 70.0}, "partly_crystallised": false, "strongest_bragg_peak_of_the_cations": 0.181, "mean_atom_of_the_channel_faces": {"bonds_to_insulator_anions": 1.875, "bonds_to_insulator_cations": 0.125, "bonds_along_the_face": 0.0, "share_with_under_four_bonds": 0.188}, "largest_force_left_ev_angstrom": 0.324, "quench_ps": 13.8, "structure_from_learned_potential": {"lattice_angstrom": [[11.361, 0.0, 0.0], [0.0, 11.361, 0.0], [0.0, 0.0, 32.061]], "sites_fractional": [["Ge", 0.0418, 0.0072, 0.4492], ["Ge", 0.2358, 0.2136, 0.4405], ["Ge", 0.056, 0.5524, 0.4481], ["Ge", 0.2647, 0.7511, 0.4395], ["Ge", 0.4717, 0.9476, 0.4453], ["Ge", 0.7567, 0.2353, 0.4511], ["Ge", 0.5369, 0.5105, 0.4472], ["Ge", 0.7323, 0.7151, 0.4336], ["Ge", 0.1318, 0.3784, 0.4041], ["Ge", 0.3841, 0.1094, 0.3994], ["Ge", 0.139, 0.8798, 0.3968], ["Ge", 0.3857, 0.6135, 0.3999], ["Ge", 0.6396, 0.3668, 0.4034], ["Ge", 0.8853, 0.1128, 0.4064], ["Ge", 0.6241, 0.8699, 0.3975], ["Ge", 0.8982, 0.6241, 0.3982], ["Ge", 0.9985, 0.2523, 0.3589], ["Ge", 0.2553, 0.0029, 0.3523], ["Ge", 0.0067, 0.759, 0.354], ["Ge", 0.2522, 0.4976, 0.3559], ["Ge", 0.5047, 0.2489, 0.3572], ["Ge", 0.7527, 0.0024, 0.3568], ["Ge", 0.4985, 0.7446, 0.354], ["Ge", 0.7571, 0.4992, 0.3563], ["Ge", 0.125, 0.125, 0.3101], ["Ge", 0.375, 0.375, 0.3101], ["Ge", 0.125, 0.625, 0.3101], ["Ge", 0.375, 0.875, 0.3101], ["Ge", 0.625, 0.125, 0.3101], ["Ge", 0.875, 0.375, 0.3101], ["Ge", 0.625, 0.625, 0.3101], ["Ge", 0.875, 0.875, 0.3101], ["Ge", 0.0, 0.0, 0.2658], ["Ge", 0.25, 0.25, 0.2658], ["Ge", 0.0, 0.5, 0.2658], ["Ge", 0.25, 0.75, 0.2658], ["Ge", 0.5, 0.0, 0.2658], ["Ge", 0.75, 0.25, 0.2658], ["Ge", 0.5, 0.5, 0.2658], ["Ge", 0.75, 0.75, 0.2658], ["Ge", 0.125, 0.375, 0.2215], ["Ge", 0.375, 0.125, 0.2215], ["Ge", 0.125, 0.875, 0.2215], ["Ge", 0.375, 0.625, 0.2215], ["Ge", 0.625, 0.375, 0.2215], ["Ge", 0.875, 0.125, 0.2215], ["Ge", 0.625, 0.875, 0.2215], ["Ge", 0.875, 0.625, 0.2215], ["Ge", 0.0, 0.25, 0.1772], ["Ge", 0.25, 0.0, 0.1772], ["Ge", 0.0, 0.75, 0.1772], ["Ge", 0.25, 0.5, 0.1772], ["Ge", 0.5, 0.25, 0.1772], ["Ge", 0.75, 0.0, 0.1772], ["Ge", 0.5, 0.75, 0.1772], ["Ge", 0.75, 0.5, 0.1772], ["Ge", 0.125, 0.125, 0.1329], ["Ge", 0.375, 0.375, 0.1329], ["Ge", 0.125, 0.625, 0.1329], ["Ge", 0.375, 0.875, 0.1329], ["Ge", 0.625, 0.125, 0.1329], ["Ge", 0.875, 0.375, 0.1329], ["Ge", 0.625, 0.625, 0.1329], ["Ge", 0.875, 0.875, 0.1329], ["Ge", 0.0026, 0.0056, 0.0857], ["Ge", 0.248, 0.2508, 0.0882], ["Ge", 0.9951, 0.5043, 0.0875], ["Ge", 0.2459, 0.7645, 0.084], ["Ge", 0.4995, 0.0038, 0.0879], ["Ge", 0.7402, 0.2609, 0.0875], ["Ge", 0.5044, 0.5067, 0.0843], ["Ge", 0.747, 0.7489, 0.0867], ["Ge", 0.1124, 0.3685, 0.0447], ["Ge", 0.3908, 0.1449, 0.0445], ["Ge", 0.1294, 0.8953, 0.0345], ["Ge", 0.374, 0.6351, 0.0394], ["Ge", 0.6392, 0.3965, 0.0363], ["Ge", 0.8648, 0.1352, 0.0462], ["Ge", 0.6188, 0.8772, 0.0425], ["Ge", 0.8927, 0.6488, 0.0415], ["Ge", 0.9634, 0.2732, 0.9974], ["Ge", 0.2782, 0.0355, 0.9934], ["Ge", 0.9971, 0.7739, 0.987], ["Ge", 0.253, 0.4858, 0.0073], ["Ge", 0.4907, 0.2878, 0.995], ["Ge", 0.774, 0.9814, 0.004], ["Ge", 0.4902, 0.829, 0.9807], ["Ge", 0.7841, 0.5215, 0.991], ["Y", 0.6262, 0.571, 0.5376], ["O", 0.181, 0.9325, 0.6328], ["O", 0.611, 0.5668, 0.6102], ["O", 0.2863, 0.3117, 0.7853], ["O", 0.3257, 0.8291, 0.7883], ["O", 0.6814, 0.1166, 0.7594], ["O", 0.1969, 0.5584, 0.9619], ["Y", 0.3433, 0.1388, 0.8178], ["O", 0.5579, 0.0112, 0.8137], ["Ti", 0.6465, 0.0804, 0.5272], ["O", 0.9419, 0.3271, 0.5805], ["O", 0.9922, 0.9028, 0.4853], ["O", 0.9831, 0.0873, 0.6248], ["O", 0.3326, 0.3805, 0.5587], ["Ti", 0.2804, 0.9556, 0.9096], ["Ti", 0.2256, 0.2417, 0.7363], ["Ti", 0.6039, 0.6457, 0.8215], ["N", 0.6503, 0.6168, 0.4642], ["O", 0.2906, 0.7958, 0.883], ["N", 0.9813, 0.8803, 0.5907], ["Y", 0.9591, 0.001, 0.7511], ["N", 0.8616, 0.2679, 0.6806], ["O", 0.6007, 0.7705, 0.537], ["N", 0.515, 0.4406, 0.4974], ["N", 0.6145, 0.3469, 0.7173], ["N", 0.7843, 0.1354, 0.589], ["Y", 0.5644, 0.0593, 0.9186], ["O", 0.5842, 0.8328, 0.9358], ["Ti", 0.7289, 0.8293, 0.5606], ["O", 0.269, 0.1734, 0.5919], ["N", 0.377, 0.4116, 0.8886], ["N", 0.36, 0.3845, 0.9827], ["Ti", 0.6852, 0.7205, 0.9052], ["Y", 0.7951, 0.2983, 0.7481], ["Ti", 0.0278, 0.9347, 0.6508], ["O", 0.0725, 0.0587, 0.5493], ["O", 0.1569, 0.3396, 0.9184], ["N", 0.9367, 0.18, 0.7974], ["Ti", 0.8397, 0.1242, 0.6561], ["Y", 0.2742, 0.9641, 0.7326], ["O", 0.7253, 0.0494, 0.9559], ["N", 0.3908, 0.0181, 0.8751], ["N", 0.3807, 0.9371, 0.9623], ["O", 0.9828, 0.6411, 0.8224], ["O", 0.4216, 0.6204, 0.5623], ["N", 0.7526, 0.6157, 0.8423], ["O", 0.665, 0.3215, 0.6034], ["N", 0.5022, 0.2429, 0.9384], ["O", 0.8289, 0.7093, 0.5499], ["Ti", 0.4314, 0.3214, 0.5221], ["Y", 0.0431, 0.4954, 0.9237], ["O", 0.9928, 0.1826, 0.9539], ["O", 0.026, 0.581, 0.5801], ["O", 0.9018, 0.4139, 0.972], ["Y", 0.892, 0.6872, 0.6192], ["O", 0.1121, 0.9892, 0.9042], ["O", 0.4462, 0.1471, 0.6393], ["O", 0.5439, 0.9262, 0.7214], ["O", 0.163, 0.0907, 0.7732], ["N", 0.1967, 0.7726, 0.5555], ["Ti", 0.1676, 0.9193, 0.5756], ["Y", 0.4469, 0.7109, 0.7377], ["Ti", 0.967, 0.4714, 0.5447], ["N", 0.7443, 0.212, 0.5067], ["N", 0.1239, 0.133, 0.4691], ["Y", 0.8624, 0.797, 0.8255], ["Y", 0.4457, 0.8526, 0.8411], ["O", 0.0153, 0.9284, 0.8162], ["Y", 0.2072, 0.3972, 0.8473], ["Ti", 0.0574, 0.096, 0.8281], ["Ti", 0.1172, 0.1625, 0.9129], ["Ti", 0.6393, 0.9489, 0.7672], ["Ti", 0.4108, 0.0931, 0.5818], ["O", 0.734, 0.3173, 0.8146], ["N", 0.8914, 0.8948, 0.9805], ["O", 0.0973, 0.9144, 0.7114], ["Ti", 0.3287, 0.3066, 0.9322], ["O", 0.3865, 0.1175, 0.7495], ["O", 0.953, 0.1326, 0.8761], ["N", 0.7866, 0.8358, 0.8869], ["N", 0.6888, 0.1671, 0.8719], ["O", 0.5745, 0.0024, 0.5854], ["N", 0.3447, 0.3158, 0.6973], ["Ti", 0.8671, 0.252, 0.8466], ["N", 0.155, 0.6647, 0.4691], ["O", 0.4601, 0.8047, 0.6111], ["O", 0.1921, 0.363, 0.6373], ["O", 0.3244, 0.9783, 0.5557], ["N", 0.2538, 0.1316, 0.9455], ["O", 0.7813, 0.968, 0.5362], ["N", 0.9416, 0.4008, 0.8613], ["Ti", 0.2722, 0.4742, 0.6796], ["Ti", 0.1358, 0.7422, 0.7017], ["Ti", 0.4759, 0.649, 0.6237], ["O", 0.1098, 0.345, 0.7216], ["O", 0.0938, 0.7119, 0.7537], ["O", 0.3363, 0.5576, 0.6356], ["Ti", 0.7858, 0.296, 0.5631], ["O", 0.1095, 0.4114, 0.5309], ["O", 0.4217, 0.6839, 0.9837], ["Y", 0.0719, 0.5172, 0.7542], ["O", 0.8604, 0.5182, 0.6514], ["O", 0.5875, 0.7886, 0.7911], ["N", 0.5313, 0.6784, 0.8716], ["O", 0.2911, 0.7846, 0.7025], ["Y", 0.6874, 0.4373, 0.6578], ["O", 0.5182, 0.5622, 0.7835], ["O", 0.1707, 0.5777, 0.88], ["O", 0.5021, 0.2643, 0.8228], ["O", 0.5377, 0.6968, 0.6772], ["O", 0.7912, 0.4509, 0.542], ["O", 0.7371, 0.814, 0.6184], ["O", 0.1293, 0.564, 0.688], ["O", 0.7379, 0.597, 0.9436], ["N", 0.6704, 0.0891, 0.6619], ["Y", 0.4033, 0.8043, 0.5411], ["Y", 0.0214, 0.7453, 0.5203], ["Y", 0.4543, 0.4018, 0.7569], ["N", 0.3738, 0.84, 0.469], ["Y", 0.171, 0.7111, 0.8241], ["O", 0.2062, 0.5383, 0.7997], ["Ti", 0.6341, 0.1686, 0.8189], ["O", 0.961, 0.5572, 0.4938], ["O", 0.8933, 0.9955, 0.6877], ["O", 0.3146, 0.2581, 0.4876], ["Ti", 0.285, 0.2254, 0.6494], ["Y", 0.5895, 0.8879, 0.652], ["O", 0.5626, 0.0114, 0.4864], ["N", 0.5137, 0.1866, 0.5495], ["Ti", 0.8771, 0.5151, 0.8253], ["Ti", 0.9299, 0.025, 0.5714], ["Y", 0.5639, 0.3531, 0.8828], ["Y", 0.9975, 0.3825, 0.6525], ["Y", 0.8865, 0.9878, 0.9188], ["Ti", 0.6307, 0.1519, 0.6114], ["O", 0.357, 0.541, 0.7217], ["O", 0.7949, 0.9003, 0.7709], ["O", 0.8897, 0.4651, 0.7695], ["O", 0.0088, 0.7664, 0.6636], ["Y", 0.5353, 0.1665, 0.7068], ["N", 0.1769, 0.1871, 0.8545], ["Y", 0.2438, 0.5455, 0.5712], ["Y", 0.1649, 0.2281, 0.5357], ["Y", 0.3353, 0.6144, 0.9141], ["O", 0.2119, 0.1323, 0.6871]]}, "structure_after_r2scan": {"lattice_angstrom": [[11.361, 0.0, 0.0], [0.0, 11.361, 0.0], [0.0, 0.0, 32.061]], "sites_fractional": [["Ge", 0.0369, 0.9997, 0.4478], ["Ge", 0.233, 0.2039, 0.4395], ["Ge", 0.0556, 0.5481, 0.4479], ["Ge", 0.2629, 0.7454, 0.4414], ["Ge", 0.4678, 0.9423, 0.4482], ["Ge", 0.7461, 0.2273, 0.4455], ["Ge", 0.5303, 0.5068, 0.4462], ["Ge", 0.7275, 0.7059, 0.4314], ["Ge", 0.1339, 0.3734, 0.4048], ["Ge", 0.3832, 0.1031, 0.4001], ["Ge", 0.1391, 0.8734, 0.3976], ["Ge", 0.3827, 0.6121, 0.4003], ["Ge", 0.6314, 0.3679, 0.4005], ["Ge", 0.885, 0.1064, 0.4041], ["Ge", 0.6204, 0.8665, 0.3992], ["Ge", 0.9014, 0.6233, 0.3985], ["Ge", 0.9979, 0.251, 0.3584], ["Ge", 0.2529, 0.9992, 0.3524], ["Ge", 0.0063, 0.7578, 0.3532], ["Ge", 0.2506, 0.4965, 0.3555], ["Ge", 0.5002, 0.2444, 0.356], ["Ge", 0.7481, 0.9984, 0.3561], ["Ge", 0.4961, 0.743, 0.354], ["Ge", 0.7563, 0.4998, 0.356], ["Ge", 0.125, 0.125, 0.3101], ["Ge", 0.375, 0.375, 0.3101], ["Ge", 0.125, 0.625, 0.3101], ["Ge", 0.375, 0.875, 0.3101], ["Ge", 0.625, 0.125, 0.3101], ["Ge", 0.875, 0.375, 0.3101], ["Ge", 0.625, 0.625, 0.3101], ["Ge", 0.875, 0.875, 0.3101], ["Ge", 0.0, 0.0, 0.2658], ["Ge", 0.25, 0.25, 0.2658], ["Ge", 0.0, 0.5, 0.2658], ["Ge", 0.25, 0.75, 0.2658], ["Ge", 0.5, 0.0, 0.2658], ["Ge", 0.75, 0.25, 0.2658], ["Ge", 0.5, 0.5, 0.2658], ["Ge", 0.75, 0.75, 0.2658], ["Ge", 0.125, 0.375, 0.2215], ["Ge", 0.375, 0.125, 0.2215], ["Ge", 0.125, 0.875, 0.2215], ["Ge", 0.375, 0.625, 0.2215], ["Ge", 0.625, 0.375, 0.2215], ["Ge", 0.875, 0.125, 0.2215], ["Ge", 0.625, 0.875, 0.2215], ["Ge", 0.875, 0.625, 0.2215], ["Ge", 0.0, 0.25, 0.1772], ["Ge", 0.25, 0.0, 0.1772], ["Ge", 0.0, 0.75, 0.1772], ["Ge", 0.25, 0.5, 0.1772], ["Ge", 0.5, 0.25, 0.1772], ["Ge", 0.75, 0.0, 0.1772], ["Ge", 0.5, 0.75, 0.1772], ["Ge", 0.75, 0.5, 0.1772], ["Ge", 0.125, 0.125, 0.1329], ["Ge", 0.375, 0.375, 0.1329], ["Ge", 0.125, 0.625, 0.1329], ["Ge", 0.375, 0.875, 0.1329], ["Ge", 0.625, 0.125, 0.1329], ["Ge", 0.875, 0.375, 0.1329], ["Ge", 0.625, 0.625, 0.1329], ["Ge", 0.875, 0.875, 0.1329], ["Ge", 0.0015, 0.0046, 0.0861], ["Ge", 0.2471, 0.2507, 0.0892], ["Ge", 0.9919, 0.5065, 0.0883], ["Ge", 0.2415, 0.7657, 0.0853], ["Ge", 0.4974, 0.0053, 0.0891], ["Ge", 0.7389, 0.2595, 0.0885], ["Ge", 0.501, 0.5068, 0.0857], ["Ge", 0.7471, 0.7462, 0.0875], ["Ge", 0.1045, 0.3641, 0.0477], ["Ge", 0.3847, 0.1412, 0.0447], ["Ge", 0.1198, 0.8876, 0.0345], ["Ge", 0.3588, 0.626, 0.0434], ["Ge", 0.632, 0.3925, 0.038], ["Ge", 0.8568, 0.127, 0.0476], ["Ge", 0.6115, 0.8707, 0.046], ["Ge", 0.8926, 0.6506, 0.0408], ["Ge", 0.9573, 0.2671, 0.002], ["Ge", 0.2724, 0.024, 0.9964], ["Ge", 0.9825, 0.7797, 0.9825], ["Ge", 0.2393, 0.4808, 0.0096], ["Ge", 0.4785, 0.2895, 0.9969], ["Ge", 0.7624, 0.974, 0.0061], ["Ge", 0.4805, 0.8172, 0.9866], ["Ge", 0.7788, 0.5122, 0.9957], ["Y", 0.6209, 0.5683, 0.5349], ["O", 0.1653, 0.9355, 0.6327], ["O", 0.5987, 0.558, 0.6057], ["O", 0.2784, 0.3013, 0.789], ["O", 0.3259, 0.8127, 0.7903], ["O", 0.6644, 0.1045, 0.7623], ["O", 0.1795, 0.5495, 0.9642], ["Y", 0.337, 0.1304, 0.8198], ["O", 0.5382, 0.9964, 0.8131], ["Ti", 0.6428, 0.0906, 0.5274], ["O", 0.9136, 0.3426, 0.5956], ["O", 0.9869, 0.8975, 0.4853], ["O", 0.9519, 0.0763, 0.626], ["O", 0.3018, 0.3819, 0.5535], ["Ti", 0.2741, 0.9438, 0.9106], ["Ti", 0.2166, 0.2452, 0.7368], ["Ti", 0.5894, 0.6272, 0.8267], ["N", 0.6507, 0.6062, 0.463], ["O", 0.283, 0.7865, 0.8853], ["N", 0.9673, 0.8739, 0.5905], ["Y", 0.9622, 0.9755, 0.7585], ["N", 0.863, 0.247, 0.6901], ["O", 0.5906, 0.7666, 0.5398], ["N", 0.5004, 0.4415, 0.4974], ["N", 0.5976, 0.3452, 0.7228], ["N", 0.7551, 0.1388, 0.5849], ["Y", 0.5335, 0.0612, 0.9248], ["O", 0.5783, 0.803, 0.9441], ["Ti", 0.7242, 0.8191, 0.561], ["O", 0.2539, 0.1741, 0.5948], ["N", 0.3568, 0.4114, 0.8903], ["N", 0.3474, 0.3834, 0.9842], ["Ti", 0.6639, 0.6971, 0.9107], ["Y", 0.7715, 0.2821, 0.7513], ["Ti", 0.0153, 0.9298, 0.6526], ["O", 0.0565, 0.0567, 0.5511], ["O", 0.1465, 0.3274, 0.9211], ["N", 0.943, 0.1446, 0.8021], ["Ti", 0.8282, 0.1104, 0.6649], ["Y", 0.2704, 0.9496, 0.7385], ["O", 0.6901, 0.043, 0.9624], ["N", 0.3833, 0.0065, 0.8773], ["N", 0.38, 0.9298, 0.9652], ["O", 0.9583, 0.6188, 0.8198], ["O", 0.4058, 0.6218, 0.5637], ["N", 0.7295, 0.5687, 0.8472], ["O", 0.6552, 0.3231, 0.6181], ["N", 0.4898, 0.2498, 0.9392], ["O", 0.8182, 0.6947, 0.5501], ["Ti", 0.4182, 0.3225, 0.5223], ["Y", 0.0296, 0.4811, 0.9253], ["O", 0.9905, 0.1821, 0.9582], ["O", 0.0174, 0.5759, 0.5777], ["O", 0.894, 0.4044, 0.9764], ["Y", 0.8866, 0.678, 0.6201], ["O", 0.12, 0.9831, 0.8936], ["O", 0.4288, 0.1563, 0.643], ["O", 0.5374, 0.8934, 0.7234], ["O", 0.1615, 0.0404, 0.7862], ["N", 0.1876, 0.7711, 0.5572], ["Ti", 0.1534, 0.918, 0.5756], ["Y", 0.44, 0.6989, 0.7387], ["Ti", 0.9455, 0.4667, 0.5428], ["N", 0.7269, 0.2031, 0.4995], ["N", 0.1238, 0.1213, 0.4687], ["Y", 0.8342, 0.7709, 0.8249], ["Y", 0.4415, 0.8388, 0.8437], ["O", 0.0008, 0.879, 0.8218], ["Y", 0.1831, 0.3897, 0.8472], ["Ti", 0.0694, 0.0602, 0.8375], ["Ti", 0.1064, 0.153, 0.9167], ["Ti", 0.6297, 0.937, 0.7688], ["Ti", 0.3993, 0.0944, 0.585], ["O", 0.7377, 0.2811, 0.8219], ["N", 0.8698, 0.8932, 0.9757], ["O", 0.0963, 0.9107, 0.711], ["Ti", 0.3147, 0.3052, 0.9338], ["O", 0.3735, 0.1103, 0.751], ["O", 0.9471, 0.1109, 0.8829], ["N", 0.7568, 0.8076, 0.8859], ["N", 0.6857, 0.1033, 0.8758], ["O", 0.5427, 0.9998, 0.5954], ["N", 0.3292, 0.3147, 0.7003], ["Ti", 0.8825, 0.2255, 0.8465], ["N", 0.1542, 0.657, 0.4722], ["O", 0.4497, 0.7923, 0.6173], ["O", 0.1706, 0.359, 0.6424], ["O", 0.3089, 0.9821, 0.5576], ["N", 0.2423, 0.1145, 0.9479], ["O", 0.7691, 0.9621, 0.5385], ["N", 0.9551, 0.3822, 0.8602], ["Ti", 0.2538, 0.473, 0.6809], ["Ti", 0.1271, 0.741, 0.7029], ["Ti", 0.4632, 0.6354, 0.6223], ["O", 0.0992, 0.3489, 0.7274], ["O", 0.0809, 0.7158, 0.7551], ["O", 0.3195, 0.5497, 0.6356], ["Ti", 0.769, 0.3076, 0.5778], ["O", 0.0603, 0.371, 0.5294], ["O", 0.405, 0.6769, 0.9896], ["Y", 0.0465, 0.522, 0.7568], ["O", 0.8399, 0.5231, 0.6593], ["O", 0.5974, 0.7732, 0.7987], ["N", 0.5143, 0.6561, 0.8773], ["O", 0.285, 0.7757, 0.7044], ["Y", 0.6551, 0.473, 0.6669], ["O", 0.494, 0.5569, 0.7886], ["O", 0.1495, 0.5739, 0.8823], ["O", 0.4993, 0.2472, 0.8329], ["O", 0.5363, 0.6424, 0.679], ["O", 0.7757, 0.4377, 0.541], ["O", 0.729, 0.8058, 0.6191], ["O", 0.1135, 0.563, 0.69], ["O", 0.7246, 0.5713, 0.9473], ["N", 0.6573, 0.0827, 0.6657], ["Y", 0.3954, 0.8099, 0.5438], ["Y", 0.0138, 0.7397, 0.5198], ["Y", 0.4339, 0.4002, 0.7594], ["N", 0.369, 0.8352, 0.4721], ["Y", 0.1457, 0.7104, 0.8267], ["O", 0.1817, 0.533, 0.8012], ["Ti", 0.6296, 0.1447, 0.8261], ["O", 0.9553, 0.5531, 0.493], ["O", 0.8888, 0.9831, 0.6939], ["O", 0.3151, 0.2462, 0.4867], ["Ti", 0.2657, 0.2228, 0.6515], ["Y", 0.584, 0.8842, 0.6527], ["O", 0.5493, 0.0057, 0.4915], ["N", 0.5027, 0.1922, 0.5543], ["Ti", 0.8637, 0.4869, 0.8271], ["Ti", 0.913, 0.0182, 0.5718], ["Y", 0.5424, 0.3679, 0.8843], ["Y", 0.9776, 0.3805, 0.6607], ["Y", 0.8231, 0.9817, 0.9135], ["Ti", 0.6142, 0.151, 0.6157], ["O", 0.3414, 0.5363, 0.7234], ["O", 0.7855, 0.8941, 0.773], ["O", 0.87, 0.443, 0.7711], ["O", 0.0002, 0.7635, 0.6641], ["Y", 0.5182, 0.1687, 0.7089], ["N", 0.1663, 0.1802, 0.8569], ["Y", 0.2294, 0.5525, 0.5708], ["Y", 0.1615, 0.2131, 0.5333], ["Y", 0.3156, 0.6088, 0.9161], ["O", 0.1927, 0.1346, 0.6913]]}, "definitions": "The barrier for holes is the channel's valence edge less the insulator's, and that for electrons is the insulator's conduction edge less the channel's. By our own rule, the glass's valence edge passes over one filled level for every 20 anions, which in oxides usually puts it 0.2 to 0.7 eV under the highest, and with nitrogen can put it further. Its conduction edge passes over up to as many empty levels that are spread over fewer than ten atoms.", "run_times": ["r²SCAN and HSE06 on the channel's crystal in our DFT code (8 atoms): 44 s on 16 vCPUs (Intel Xeon).", "melt, quench and vibrations of the glass with PET-MAD, 6 runs (106 atoms): 1,132 to 1,298 s each on 4 vCPUs (Intel Xeon).", "r²SCAN relaxation of the glass in our DFT code, 6 runs (106 atoms): 189 to 820 s each on 16 vCPUs (AMD EPYC, Intel Xeon).", "levels of the glass in our DFT code, once with HSE06 and twice with dielectric-dependent PBE0, 6 runs (106 atoms): 307 to 588 s each on 16 vCPUs (AMD EPYC, Intel Xeon).", "melt and quench of the insulator on the channel with PET-MAD, 10 runs (233 atoms): 724 to 2,183 s each on 16 vCPUs (AMD EPYC, Intel Xeon).", "r²SCAN relaxation of the stack in our DFT code, 10 runs (233 atoms): 303 to 699 s each on 16 vCPUs (AMD EPYC, Intel Xeon)."]}